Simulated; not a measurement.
{"subject": "A step of wet etching: the Si–Si bond of SiF₃–SiH(SiH₃)₂, attacked in water by HO₂⁻, as an oxidant, with 3 further water molecules", "context": "The cluster is a free molecule that stands for one site of silicon, with no lattice to hold it. The etchant is met in the SC-1 clean. Clusters and etchants are crossed systematically, so this needn't be a workable etch, and one step's rate isn't a film's etch rate.", "cluster_smiles": "F[Si:1](F)(F)[SiH:2]([SiH3])[SiH3]", "etchant_smiles": "[O-:3][OH:4]", "numbered_atoms": "1 is the centre, 2 leaves it, and 3 or an atom like it attacks, and parts from 4. Protons on N, O, S and halogens are free to move, so the names are of the starting forms.", "total_charge": -1, "method": {"search": "A learned potential (OrbMol-v2), with a correction for the solvent that we fitted to DFT, searched at random for the complexes, intermediates and saddles, with protons passing directly or by way of the other molecules. It kept only paths on which the named etchant breaks the named bond, though a water may bind the centre too, and which leave the cluster's other bonds whole. So an attack by another of the molecules, on another bond or on a capping group may be faster. Most of that search ran on a quicker network that we taught to copy the potential, which then refined the lowest. All structures are closed shells, so no path by way of radicals, or of the solid's own electrons and holes, was searched.", "structures_and_vibrations": "B3LYP-D4 in PySCF, in a C-PCM continuum of water with SMD's radii (but at least 2 Å for metals), then converged the lowest candidates, followed each saddle downhill to both its ends by relaxations in short steps, and gave the vibrations, by differences of its forces. Its basis is def2-SVP on H to F, and def2-TZVP on heavier atoms without the main groups' f functions, with diffuse functions on N, chalcogens and halogens. Every structure, vibration and energy here is from DFT or beyond. ", "energies": "Final energies are single points by PySCF, in the def2-TZVPD basis with density fitting, in SMD's continuum of water at 25 °C, with SMD18's radii for Br and I and at least 2 Å for each metal. Elements past Kr have def2's scalar-relativistic core potentials, and there is no other relativity, no spin–orbit coupling and no counterpoise correction. The second continuum is C-PCM, with 1.2 times the van der Waals radii (1.32 Å for H, and at least 2.4 Å for metals) and no surface tensions. The values in a vacuum are on the same structures. There most ions with two or more negative charges don't bind their last electrons, which only the basis holds in. CCSD(T) is a composite estimate of its basis limit in a vacuum, with ωB97M-V's solvation energy added: Hartree–Fock in quadruple zeta, MP2's correlation extrapolated from triple and quadruple zeta (both by PySCF), and Psi4's DLPNO-CCSD(T) less its local MP2 in triple zeta, with its normal cut-offs, but for a tight one on pairs and looser ones on triples. The bases are jun-cc-pV(n+d)Z for H, B to F and Al to Cl, cc-pwCVnZ for the d block, and aug-cc-pwCVnZ less its highest diffuse shell for the heavier p block, with core potentials from Cu on. The d block's outer cores and the heavier p block's d shells are correlated, and other cores are frozen. On 14 small reactions of ours, the local approximation was 0.014 eV (0.6% of their mean size) from canonical CCSD(T) on average, and at most 0.04 eV (3%), and bound every complex a little too weakly.", "charges_and_bond_orders": "Charges, Wiberg's bond orders (both in intrinsic atomic orbitals) and frontier levels are ωB97M-V's in SMD. Atoms are numbered by their lines in that point's own structure, and angles are in degrees.", "free_energies": "A free energy adds to each method's energy the zero-point and thermal terms of a rigid rotor and harmonic oscillator, with Grimme's free-rotor entropy for soft modes, at 1 mol/L. Each state is the lowest arrangement that was found for it, with no symmetry number or entropy of conformers, so values are for one bond. Changes of conformer and of hydrogen bonds, the moves of protons away from an intermediate's centre or within the reactants' and products' complexes, and a metal's uptake of water are all taken to be fast.", "barriers_and_rates": "The barrier is the largest rise in free energy along the path, from the separate reactants, their complex, or any intermediate that is reached before that rise's top. B3LYP-D4, with estimated thermal terms, judges which minima off the path are so reached. But where such a minimum seemed deep enough to raise the barrier, and its way in lay within about 30 kJ/mol of that top, ωB97M-V at 25 °C settles it for all methods. Every method's barrier is along the path that is lowest by ωB97M-V, which needn't be its own lowest. Rates are Eyring's, with no tunnelling or recrossing. The continuum is that of pure water at 25 °C at every temperature, which is a rough stand-in for a hot or concentrated bath, and its own entropy is counted in the energy. Bringing molecules together costs a gas's entropy here, so a barrier from the separate reactants probably grows too fast with temperature, by roughly 15 kJ/mol in 100 K, and these rates give no reliable activation energy."}, "known_errors": "These calculations missed their check against measurements, in every method. On 31 measured rates of molecules in water, ωB97M-V's barriers are 13 kJ/mol (17%) off on average, which is over a hundredfold in rate. It orders 49 of 53 clearly different pairs of molecules' rates rightly, but its differences are about as far off as the measured ones are large. Against 19 etch rates of Si, Ge and their compounds, each taken as one site's barrier, it's 27 kJ/mol (30%) off, and orders only 16 of 21 clear pairs rightly, so it doesn't predict selectivities. Its 22 activation energies are 30 kJ/mol (51%) too low on average. No molecule tested an oxidation, fluoride's attack on Si, or any bond of Si or Ge but Si–O, and nothing tested HfO₂, ZrO₂, a low-k film or any III–V compound but AlN. For Si–Si and Si–H bonds, ωB97M-V's barriers are 4 kJ/mol (5%) off on average against five etch rates of silicon, in baths with no oxidant. In our oxidations by peroxides, ωB97M-V is on average 14 kJ/mol (about 12% of the barrier) above CCSD(T) at 100 highest saddles whose O–O is over 1.7 Å, by up to 49, but on average level with it at 292 shorter ones. So a barrier with a long O–O is probably too high, and its choice between two mechanisms with unlike O–O lengths is unreliable. The products' complex is the lowest oxidised form that was found, which may lie further steps beyond the last saddle. In our own tests, three new searches in place of the one, with an earlier and less thorough way of following them up, moved 102 barriers by 4 kJ/mol (6%) on average, 13 of them by over 10, and by at most 26. Converging and vibrating the structures again in a triple-zeta basis on every atom moved 21 smaller cases' barriers by 1.2 kJ/mol (1.4%) on average, and by at most 4. The forces leave out the grid's response. Adding it, on a finer grid, moved 34 structures' free energies by 0.3 kJ/mol on average (0.4% of a typical barrier), and by at most 3.", "separate_reactants": {"about": "The zero of every level is the cluster alone at 1 mol/L, and the etchant together with its waters at 1 mol/L, each in the continuum. The etchant's waters are arranged as in a further search, for forms with fewer hydrogen bonds, whose softer vibrations lower the free energy. ", "cluster": {"centre": "Si2", "centre's_charge": 1.71, "centre's_neighbours": [{"atoms": "Si2–Si5", "group": "SiH(Si)(Si), which leaves", "length_ang": 2.321, "bond_order": 0.93, "charge": -0.08}, {"atoms": "Si2–F1", "group": "F", "length_ang": 1.605, "bond_order": 0.64, "charge": -0.58, "hydrogen_bonds_accepted": 0, "angle_from_the_leaving_atom": 113}, {"atoms": "Si2–F3", "group": "F", "length_ang": 1.605, "bond_order": 0.65, "charge": -0.57, "hydrogen_bonds_accepted": 0, "angle_from_the_leaving_atom": 114}, {"atoms": "Si2–F4", "group": "F", "length_ang": 1.605, "bond_order": 0.65, "charge": -0.57, "hydrogen_bonds_accepted": 0, "angle_from_the_leaving_atom": 114}], "highest_filled_eV": -10.146, "lowest_empty_eV": 0.851}, "etchant_with_its_waters": {"molecules": "HO₂⁻ + 3 H₂O", "highest_filled_eV": -8.871, "imaginary_modes_counted_as_real_per_cm": ["54i"]}}, "mechanism": "oxidation in several steps", "lowest_path_found": [{"point": "the reactants' complex", "molecules": "Si₄H₇F₃ + HO₂⁻ + 3 H₂O", "free_energy_at_25_C_kJ_per_mol": {"ωB97M-V": 24.7, "PBE0-D3(BJ)": 31.8, "r²SCAN-D4": 25.8, "LC-ωPBE-D3(BJ)": 30.8, "ωB97M-V in C-PCM": 28.3}, "energy_without_thermal_terms_by_ωB97M-V_kJ_per_mol": -37.3, "centre": "Si2", "centre's_charge": 1.67, "centre's_neighbours": [{"atoms": "Si2–Si5", "group": "SiH(Si)(Si), which leaves", "length_ang": 2.326, "bond_order": 0.92, "charge": -0.06}, {"atoms": "Si2–F1", "group": "F", "length_ang": 1.61, "bond_order": 0.64, "charge": -0.58, "hydrogen_bonds_accepted": 0, "angle_from_the_leaving_atom": 119}, {"atoms": "Si2–F3", "group": "F", "length_ang": 1.607, "bond_order": 0.64, "charge": -0.57, "hydrogen_bonds_accepted": 0, "angle_from_the_leaving_atom": 120}, {"atoms": "Si2–F4", "group": "F", "length_ang": 1.628, "bond_order": 0.61, "charge": -0.59, "hydrogen_bonds_accepted": 0, "angle_from_the_leaving_atom": 106}], "imaginary_modes_counted_as_real_per_cm": ["3i"]}, {"point": "held point 1", "what": "No lower saddle was found for this part, in which Si2–O8 forms. In its place this is the structure relaxed with Si2–O8 held apart, from which DFT falls to the bonded side when it's let go.", "force_left_on_that_bond_eV_per_ang": 0.09, "free_energy_at_25_C_kJ_per_mol": {"ωB97M-V": 31.7, "PBE0-D3(BJ)": 38.3, "r²SCAN-D4": 30.9, "LC-ωPBE-D3(BJ)": 39.7, "ωB97M-V in C-PCM": 31.8}, "energy_without_thermal_terms_by_ωB97M-V_kJ_per_mol": -42.7, "centre": "Si2", "centre's_charge": 1.7, "centre's_neighbours": [{"atoms": "Si2–Si5", "group": "SiH(Si)(Si), which leaves", "length_ang": 2.325, "bond_order": 0.93, "charge": -0.05}, {"atoms": "Si2–F1", "group": "F", "length_ang": 1.605, "bond_order": 0.65, "charge": -0.57, "hydrogen_bonds_accepted": 0, "angle_from_the_leaving_atom": 116}, {"atoms": "Si2–F3", "group": "F", "length_ang": 1.61, "bond_order": 0.64, "charge": -0.57, "hydrogen_bonds_accepted": 0, "angle_from_the_leaving_atom": 114}, {"atoms": "Si2–F4", "group": "F", "length_ang": 1.609, "bond_order": 0.65, "charge": -0.58, "hydrogen_bonds_accepted": 0, "angle_from_the_leaving_atom": 113}, {"atoms": "Si2–O8", "group": "O(O)", "length_ang": 3.367, "bond_order": 0, "charge": -0.56, "hydrogen_bonds_accepted": 2, "angle_from_the_leaving_atom": 59}]}, {"point": "intermediate 1", "what": "an adduct", "molecules": "Si₄H₈O₂F₃⁻ + 3 H₂O", "free_energy_at_25_C_kJ_per_mol": {"ωB97M-V": -46.6, "PBE0-D3(BJ)": -41.0, "r²SCAN-D4": -50.5, "LC-ωPBE-D3(BJ)": -38.4, "ωB97M-V in C-PCM": -53.5}, "energy_without_thermal_terms_by_ωB97M-V_kJ_per_mol": -126.6, "centre": "Si2", "centre's_charge": 1.67, "centre's_neighbours": [{"atoms": "Si2–Si5", "group": "SiH(Si)(Si), which leaves", "length_ang": 2.36, "bond_order": 0.83, "charge": -0.1}, {"atoms": "Si2–F1", "group": "F", "length_ang": 1.653, "bond_order": 0.57, "charge": -0.6, "hydrogen_bonds_accepted": 1, "angle_from_the_leaving_atom": 124}, {"atoms": "Si2–F3", "group": "F", "length_ang": 1.71, "bond_order": 0.49, "charge": -0.64, "hydrogen_bonds_accepted": 0, "angle_from_the_leaving_atom": 88}, {"atoms": "Si2–F4", "group": "F", "length_ang": 1.643, "bond_order": 0.59, "charge": -0.6, "hydrogen_bonds_accepted": 0, "angle_from_the_leaving_atom": 127}, {"atoms": "Si2–O8", "group": "O(O)", "length_ang": 1.77, "bond_order": 0.56, "charge": -0.56, "hydrogen_bonds_accepted": 1, "angle_from_the_leaving_atom": 86}]}, {"point": "saddle 1", "what": "Between the two ends of its descents, Si5–O8 forms, Si2–Si5 breaks, O8–O9 breaks and H22 moves from O10 to O9.", "unstable_mode_per_cm": "465i", "that_mode_mostly_changes": ["O8–O9", "Si5–O8"], "free_energy_at_25_C_kJ_per_mol": {"ωB97M-V": -2.7, "PBE0-D3(BJ)": -14.9, "r²SCAN-D4": -51.6, "LC-ωPBE-D3(BJ)": 25.2, "ωB97M-V in C-PCM": -8.7}, "energy_without_thermal_terms_by_ωB97M-V_kJ_per_mol": -78.2, "centre": "Si2", "centre's_charge": 1.82, "centre's_neighbours": [{"atoms": "Si2–Si5", "group": "SiH(Si)(Si), which leaves", "length_ang": 2.495, "bond_order": 0.56, "charge": -0.04}, {"atoms": "Si2–F1", "group": "F", "length_ang": 1.64, "bond_order": 0.58, "charge": -0.6, "hydrogen_bonds_accepted": 0, "angle_from_the_leaving_atom": 92}, {"atoms": "Si2–F3", "group": "F", "length_ang": 1.637, "bond_order": 0.58, "charge": -0.6, "hydrogen_bonds_accepted": 0, "angle_from_the_leaving_atom": 94}, {"atoms": "Si2–F4", "group": "F", "length_ang": 1.647, "bond_order": 0.58, "charge": -0.61, "hydrogen_bonds_accepted": 0, "angle_from_the_leaving_atom": 168}, {"atoms": "Si2–O8", "group": "O(O)", "length_ang": 1.664, "bond_order": 0.73, "charge": -0.62, "hydrogen_bonds_accepted": 0, "angle_from_the_leaving_atom": 70}], "other_changing_bonds": [{"atoms": "Si5–O8", "length_ang": 2.475, "bond_order": 0.2}, {"atoms": "O8–O9", "length_ang": 1.685, "bond_order": 0.72}]}, {"point": "the products' complex", "molecules": "Si₄H₈O₂F₃⁻ + 3 H₂O", "free_energy_at_25_C_kJ_per_mol": {"ωB97M-V": -574.7, "PBE0-D3(BJ)": -544.3, "r²SCAN-D4": -561.0, "LC-ωPBE-D3(BJ)": -562.5, "ωB97M-V in C-PCM": -580.9}, "energy_without_thermal_terms_by_ωB97M-V_kJ_per_mol": -659.5, "centre": "Si2", "centre's_charge": 1.99, "centre's_neighbours": [{"atoms": "Si2–Si5", "group": "SiH(O)(Si)(Si), which leaves", "length_ang": 3.054, "bond_order": 0, "charge": 0.68}, {"atoms": "Si2–F1", "group": "F", "length_ang": 1.642, "bond_order": 0.59, "charge": -0.6, "hydrogen_bonds_accepted": 0}, {"atoms": "Si2–F3", "group": "F", "length_ang": 1.687, "bond_order": 0.51, "charge": -0.65, "hydrogen_bonds_accepted": 0}, {"atoms": "Si2–F4", "group": "F", "length_ang": 1.724, "bond_order": 0.48, "charge": -0.64, "hydrogen_bonds_accepted": 0}, {"atoms": "Si2–O8", "group": "O(Si)", "length_ang": 1.666, "bond_order": 0.67, "charge": -1.0, "hydrogen_bonds_accepted": 1}, {"atoms": "Si2–O11", "group": "OH", "length_ang": 1.676, "bond_order": 0.69, "charge": -0.88, "hydrogen_bonds_accepted": 1}], "imaginary_modes_counted_as_real_per_cm": ["6i"]}], "barrier": {"at_25_C_kJ_per_mol": {"ωB97M-V": 43.9, "PBE0-D3(BJ)": 38.3, "r²SCAN-D4": 30.9, "LC-ωPBE-D3(BJ)": 63.6, "ωB97M-V in C-PCM": 44.9}, "range_over_the_methods_kJ_per_mol": 32.7, "that_range_as_percent_of_ωB97M-V's_barrier": 75, "by_ωB97M-V_it_runs": "from intermediate 1 to saddle 1", "its_parts_by_ωB97M-V_kJ_per_mol": {"energy_in_a_vacuum": 31.7, "the_continuum": 16.7, "zero_point_energy": -5.2, "thermal_enthalpy": -0.6, "minus_T_times_entropy": 1.2}, "the_same_rise_by_the_structures'_B3LYP-D4_kJ_per_mol": 25.7}, "rates": [{"celsius": 25, "barrier_by_ωB97M-V_kJ_per_mol": 43.9, "log10_of_the_rate_per_second_with_1_mol_per_L_of_etchant": {"ωB97M-V": 5.1, "PBE0-D3(BJ)": 6.1, "r²SCAN-D4": 7.4, "LC-ωPBE-D3(BJ)": 1.7, "ωB97M-V in C-PCM": 4.9}}, {"celsius": 80, "barrier_by_ωB97M-V_kJ_per_mol": 44.1, "log10_of_the_rate_per_second_with_1_mol_per_L_of_etchant": {"ωB97M-V": 6.3, "PBE0-D3(BJ)": 5.5, "r²SCAN-D4": 6.6, "LC-ωPBE-D3(BJ)": 3.4, "ωB97M-V in C-PCM": 6.2}}], "another_path": {"mechanism": "oxidation in several steps", "points": ["the reactants' complex", "held point 1", "intermediate 1", {"point": "saddle 2", "what": "Between the two ends of its descents, Si2–O11 forms.", "unstable_mode_per_cm": "44i", "that_mode_mostly_changes": ["Si2–O11"], "free_energy_at_25_C_kJ_per_mol": {"ωB97M-V": -28.6, "PBE0-D3(BJ)": -17.1, "r²SCAN-D4": -30.7, "LC-ωPBE-D3(BJ)": -16.9, "ωB97M-V in C-PCM": -34.8}, "energy_without_thermal_terms_by_ωB97M-V_kJ_per_mol": -107.2, "note": "By ωB97M-V, with the thermal terms, it lies under a neighbouring minimum, and so is no barrier from that side.", "centre": "Si2", "centre's_charge": 1.67, "centre's_neighbours": [{"atoms": "Si2–Si5", "group": "SiH(Si)(Si), which leaves", "length_ang": 2.377, "bond_order": 0.81, "charge": -0.07}, {"atoms": "Si2–F1", "group": "F", "length_ang": 1.67, "bond_order": 0.55, "charge": -0.6, "hydrogen_bonds_accepted": 0, "angle_from_the_leaving_atom": 157}, {"atoms": "Si2–F3", "group": "F", "length_ang": 1.691, "bond_order": 0.51, "charge": -0.63, "hydrogen_bonds_accepted": 0, "angle_from_the_leaving_atom": 91}, {"atoms": "Si2–F4", "group": "F", "length_ang": 1.655, "bond_order": 0.56, "charge": -0.62, "hydrogen_bonds_accepted": 0, "angle_from_the_leaving_atom": 105}, {"atoms": "Si2–O8", "group": "O(O)", "length_ang": 1.771, "bond_order": 0.56, "charge": -0.54, "hydrogen_bonds_accepted": 1, "angle_from_the_leaving_atom": 85}, {"atoms": "Si2–O11", "group": "OH₂", "length_ang": 2.689, "bond_order": 0.1, "charge": -0.78, "hydrogen_bonds_accepted": 0, "angle_from_the_leaving_atom": 82}]}, {"point": "intermediate 2", "what": "an adduct", "molecules": "Si₄H₁₀O₃F₃⁻ + 2 H₂O", "free_energy_at_25_C_kJ_per_mol": {"ωB97M-V": -28.2, "PBE0-D3(BJ)": -16.9, "r²SCAN-D4": -32.0, "LC-ωPBE-D3(BJ)": -18.0, "ωB97M-V in C-PCM": -34.1}, "energy_without_thermal_terms_by_ωB97M-V_kJ_per_mol": -112.8, "centre": "Si2", "centre's_charge": 1.66, "centre's_neighbours": [{"atoms": "Si2–Si5", "group": "SiH(Si)(Si), which leaves", "length_ang": 2.398, "bond_order": 0.77, "charge": -0.1}, {"atoms": "Si2–F1", "group": "F", "length_ang": 1.705, "bond_order": 0.5, "charge": -0.61, "hydrogen_bonds_accepted": 1, "angle_from_the_leaving_atom": 173}, {"atoms": "Si2–F3", "group": "F", "length_ang": 1.696, "bond_order": 0.5, "charge": -0.64, "hydrogen_bonds_accepted": 0, "angle_from_the_leaving_atom": 93}, {"atoms": "Si2–F4", "group": "F", "length_ang": 1.693, "bond_order": 0.52, "charge": -0.64, "hydrogen_bonds_accepted": 0, "angle_from_the_leaving_atom": 95}, {"atoms": "Si2–O8", "group": "O(O)", "length_ang": 1.786, "bond_order": 0.55, "charge": -0.55, "hydrogen_bonds_accepted": 1, "angle_from_the_leaving_atom": 85}, {"atoms": "Si2–O11", "group": "OH₂", "length_ang": 2.032, "bond_order": 0.32, "charge": -0.7, "hydrogen_bonds_accepted": 0, "angle_from_the_leaving_atom": 89}], "imaginary_modes_counted_as_real_per_cm": ["5i"]}, {"point": "saddle 3", "what": "Between the two ends of its descents, Si5–O8 forms, Si2–Si5 breaks, O8–O9 breaks, H22 moves from O10 to O9 and H25 moves from O12 to O10.", "unstable_mode_per_cm": "439i", "that_mode_mostly_changes": ["O8–O9", "Si5–O8"], "free_energy_at_25_C_kJ_per_mol": {"ωB97M-V": -2.0, "PBE0-D3(BJ)": -3.7, "r²SCAN-D4": -39.6, "LC-ωPBE-D3(BJ)": 23.5, "ωB97M-V in C-PCM": -3.3}, "energy_without_thermal_terms_by_ωB97M-V_kJ_per_mol": -86.3, "centre": "Si2", "centre's_charge": 1.74, "centre's_neighbours": [{"atoms": "Si2–Si5", "group": "SiH(Si)(Si), which leaves", "length_ang": 2.471, "bond_order": 0.59, "charge": -0.04}, {"atoms": "Si2–F1", "group": "F", "length_ang": 1.701, "bond_order": 0.51, "charge": -0.64, "hydrogen_bonds_accepted": 0, "angle_from_the_leaving_atom": 91}, {"atoms": "Si2–F3", "group": "F", "length_ang": 1.678, "bond_order": 0.53, "charge": -0.62, "hydrogen_bonds_accepted": 0, "angle_from_the_leaving_atom": 167}, {"atoms": "Si2–F4", "group": "F", "length_ang": 1.679, "bond_order": 0.52, "charge": -0.63, "hydrogen_bonds_accepted": 0, "angle_from_the_leaving_atom": 97}, {"atoms": "Si2–O8", "group": "O(O)", "length_ang": 1.728, "bond_order": 0.61, "charge": -0.6, "hydrogen_bonds_accepted": 0, "angle_from_the_leaving_atom": 70}, {"atoms": "Si2–O12", "group": "OH₂", "length_ang": 1.951, "bond_order": 0.36, "charge": -0.72, "hydrogen_bonds_accepted": 0, "angle_from_the_leaving_atom": 93}], "other_changing_bonds": [{"atoms": "Si5–O8", "length_ang": 2.485, "bond_order": 0.18}, {"atoms": "O8–O9", "length_ang": 1.665, "bond_order": 0.76}]}, "the products' complex"], "barrier_at_25_C_kJ_per_mol": {"ωB97M-V": 44.6, "PBE0-D3(BJ)": 38.3, "r²SCAN-D4": 30.9, "LC-ωPBE-D3(BJ)": 61.9, "ωB97M-V in C-PCM": 50.3}}, "a_third_path": {"mechanism": "oxidation in several steps", "points": ["the reactants' complex", {"point": "held point 2", "what": "No lower saddle was found for this part, in which Si2–O11 forms and H23 moves from O11 to O9. In its place this is the structure relaxed with Si2–O11 held apart, from which DFT falls to the bonded side when it's let go.", "force_left_on_that_bond_eV_per_ang": 0.12, "free_energy_at_25_C_kJ_per_mol": {"ωB97M-V": 35.4, "PBE0-D3(BJ)": 40.2, "r²SCAN-D4": 34.8, "LC-ωPBE-D3(BJ)": 39.6, "ωB97M-V in C-PCM": 39.1}, "energy_without_thermal_terms_by_ωB97M-V_kJ_per_mol": -27.0, "centre": "Si2", "centre's_charge": 1.7, "centre's_neighbours": [{"atoms": "Si2–Si5", "group": "SiH(Si)(Si), which leaves", "length_ang": 2.323, "bond_order": 0.93, "charge": -0.07}, {"atoms": "Si2–F1", "group": "F", "length_ang": 1.604, "bond_order": 0.65, "charge": -0.57, "hydrogen_bonds_accepted": 0, "angle_from_the_leaving_atom": 116}, {"atoms": "Si2–F3", "group": "F", "length_ang": 1.609, "bond_order": 0.64, "charge": -0.58, "hydrogen_bonds_accepted": 0, "angle_from_the_leaving_atom": 113}, {"atoms": "Si2–F4", "group": "F", "length_ang": 1.605, "bond_order": 0.64, "charge": -0.57, "hydrogen_bonds_accepted": 0, "angle_from_the_leaving_atom": 114}, {"atoms": "Si2–O11", "group": "OH₂", "length_ang": 3.366, "bond_order": 0, "charge": -0.84, "hydrogen_bonds_accepted": 0, "angle_from_the_leaving_atom": 69}], "other_imaginary_modes_counted_as_real_per_cm": ["11i"]}, {"point": "intermediate 3", "what": "an adduct", "molecules": "Si₄H₈OF₃⁻ + H₂O₂ + 2 H₂O", "free_energy_at_25_C_kJ_per_mol": {"ωB97M-V": -54.6, "PBE0-D3(BJ)": -48.2, "r²SCAN-D4": -52.1, "LC-ωPBE-D3(BJ)": -51.4, "ωB97M-V in C-PCM": -61.0}, "energy_without_thermal_terms_by_ωB97M-V_kJ_per_mol": -132.6, "centre": "Si2", "centre's_charge": 1.67, "centre's_neighbours": [{"atoms": "Si2–Si5", "group": "SiH(Si)(Si), which leaves", "length_ang": 2.344, "bond_order": 0.86, "charge": -0.09}, {"atoms": "Si2–F1", "group": "F", "length_ang": 1.718, "bond_order": 0.49, "charge": -0.65, "hydrogen_bonds_accepted": 0, "angle_from_the_leaving_atom": 93}, {"atoms": "Si2–F3", "group": "F", "length_ang": 1.748, "bond_order": 0.44, "charge": -0.62, "hydrogen_bonds_accepted": 1, "angle_from_the_leaving_atom": 88}, {"atoms": "Si2–F4", "group": "F", "length_ang": 1.648, "bond_order": 0.59, "charge": -0.6, "hydrogen_bonds_accepted": 0, "angle_from_the_leaving_atom": 121}, {"atoms": "Si2–O11", "group": "OH", "length_ang": 1.684, "bond_order": 0.69, "charge": -0.87, "hydrogen_bonds_accepted": 1, "angle_from_the_leaving_atom": 124}]}, {"point": "saddle 4", "what": "Between the two ends of its descents, Si2–O8 forms, H21 moves from O12 to O10, H23 moves from O10 to O11 and H25 moves from O8 to O12.", "unstable_mode_per_cm": "488i", "that_mode_mostly_changes": ["O10–H21", "O12–H21"], "free_energy_at_25_C_kJ_per_mol": {"ωB97M-V": 9.2, "PBE0-D3(BJ)": 11.4, "r²SCAN-D4": -7.2, "LC-ωPBE-D3(BJ)": 13.8, "ωB97M-V in C-PCM": 9.1}, "energy_without_thermal_terms_by_ωB97M-V_kJ_per_mol": -70.8, "centre": "Si2", "centre's_charge": 1.68, "centre's_neighbours": [{"atoms": "Si2–Si5", "group": "SiH(Si)(Si), which leaves", "length_ang": 2.427, "bond_order": 0.72, "charge": -0.13}, {"atoms": "Si2–F1", "group": "F", "length_ang": 1.731, "bond_order": 0.47, "charge": -0.62, "hydrogen_bonds_accepted": 1, "angle_from_the_leaving_atom": 174}, {"atoms": "Si2–F3", "group": "F", "length_ang": 1.732, "bond_order": 0.48, "charge": -0.66, "hydrogen_bonds_accepted": 0, "angle_from_the_leaving_atom": 89}, {"atoms": "Si2–F4", "group": "F", "length_ang": 1.713, "bond_order": 0.49, "charge": -0.65, "hydrogen_bonds_accepted": 0, "angle_from_the_leaving_atom": 93}, {"atoms": "Si2–O8", "group": "O(O)", "length_ang": 1.847, "bond_order": 0.48, "charge": -0.51, "hydrogen_bonds_accepted": 1, "angle_from_the_leaving_atom": 86}, {"atoms": "Si2–O11", "group": "OH", "length_ang": 1.79, "bond_order": 0.52, "charge": -0.87, "hydrogen_bonds_accepted": 1, "angle_from_the_leaving_atom": 95}], "other_changing_bonds": [{"atoms": "O8–H25", "length_ang": 1.487, "bond_order": 0.2}, {"atoms": "O10–H21", "length_ang": 1.264, "bond_order": 0.37}, {"atoms": "O10–H23", "length_ang": 1.038, "bond_order": 0.64}, {"atoms": "O11–H23", "length_ang": 1.497, "bond_order": 0.2}, {"atoms": "O12–H21", "length_ang": 1.159, "bond_order": 0.47}, {"atoms": "O12–H25", "length_ang": 1.042, "bond_order": 0.63}]}, "intermediate 2", "saddle 2", "intermediate 1", "saddle 1", "the products' complex"], "barrier_at_25_C_kJ_per_mol": {"ωB97M-V": 63.9, "PBE0-D3(BJ)": 59.6, "r²SCAN-D4": 45.0, "LC-ωPBE-D3(BJ)": 76.6, "ωB97M-V in C-PCM": 70.1}}, "ways_into_side_wells": [{"from": "intermediate 1", "to": "intermediate 3", "point": "saddle 5", "what": "Between the two ends of its descents, Si2–O10 forms, Si2–O8 breaks, H22 moves from O10 to O12 and H26 moves from O12 to O8.", "unstable_mode_per_cm": "590i", "that_mode_mostly_changes": ["O8–H26", "O10–H22", "O12–H26", "O12–H22"], "free_energy_at_25_C_kJ_per_mol": {"ωB97M-V": 16.7, "PBE0-D3(BJ)": 22.4, "r²SCAN-D4": 2.3, "LC-ωPBE-D3(BJ)": 23.2, "ωB97M-V in C-PCM": 12.1}, "energy_without_thermal_terms_by_ωB97M-V_kJ_per_mol": -62.4, "centre": "Si2", "centre's_charge": 1.66, "centre's_neighbours": [{"atoms": "Si2–Si5", "group": "SiH(Si)(Si), which leaves", "length_ang": 2.41, "bond_order": 0.75, "charge": -0.11}, {"atoms": "Si2–F1", "group": "F", "length_ang": 1.686, "bond_order": 0.53, "charge": -0.64, "hydrogen_bonds_accepted": 0, "angle_from_the_leaving_atom": 173}, {"atoms": "Si2–F3", "group": "F", "length_ang": 1.742, "bond_order": 0.46, "charge": -0.61, "hydrogen_bonds_accepted": 1, "angle_from_the_leaving_atom": 91}, {"atoms": "Si2–F4", "group": "F", "length_ang": 1.701, "bond_order": 0.5, "charge": -0.64, "hydrogen_bonds_accepted": 0, "angle_from_the_leaving_atom": 95}, {"atoms": "Si2–O8", "group": "O(O)", "length_ang": 1.926, "bond_order": 0.41, "charge": -0.49, "hydrogen_bonds_accepted": 1, "angle_from_the_leaving_atom": 82}, {"atoms": "Si2–O10", "group": "OH", "length_ang": 1.829, "bond_order": 0.49, "charge": -0.85, "hydrogen_bonds_accepted": 1, "angle_from_the_leaving_atom": 90}], "other_changing_bonds": [{"atoms": "O8–H26", "length_ang": 1.332, "bond_order": 0.31}, {"atoms": "O10–H22", "length_ang": 1.387, "bond_order": 0.28}, {"atoms": "O12–H22", "length_ang": 1.09, "bond_order": 0.55}, {"atoms": "O12–H26", "length_ang": 1.118, "bond_order": 0.52}]}], "net_reaction": {"about": "That bond's reaction with the neutral reagent, between separate molecules in the continuum with no explicit water, each at 1 mol/L but for water, which is pure. The path's own products may differ from these, as by taking up water. Against eight measured equilibria, ωB97M-V's net reactions are 28 kJ/mol (109%) too favourable for the four in which HF replaces a borate's OH, and 6 (47%) off on average for the rest.", "smiles": "F[Si](F)(F)[SiH]([SiH3])[SiH3] + OO >> F[Si](F)(F)O[SiH]([SiH3])[SiH3] + O", "free_energy_at_25_C_kJ_per_mol": {"ωB97M-V": -509.9, "PBE0-D3(BJ)": -487.4, "r²SCAN-D4": -502.1, "LC-ωPBE-D3(BJ)": -500.4, "CCSD(T)": -523.6, "ωB97M-V in C-PCM": -512.6}, "energy_without_thermal_terms_by_ωB97M-V_kJ_per_mol": -525.5}, "other_saddles_or_held_points": {"about": "These are the structures' own B3LYP-D4 energies, with no thermal terms, above the reactants' complex. None is on the paths above.", "list": [{"between": ["intermediate 3", "an adduct"], "is_a_saddle": true, "energy_kJ_per_mol": -18.5, "changing_bonds_ang": ["O–H 1.31", "O–H 1.13", "O–H 1.32", "O–H 1.13"]}, {"between": ["the products' complex", "intermediate 3"], "is_a_saddle": true, "energy_kJ_per_mol": -14.7, "changing_bonds_ang": ["Si–Si 2.52", "Si–O 1.87", "Si–O 2.62", "O–O 1.68", "O–H 1.02"]}, {"between": ["the reactants' complex", "an adduct"], "is_a_saddle": false, "energy_kJ_per_mol": 5.4, "changing_bonds_ang": ["Si–O 3.37"]}]}, "starts_in_the_search": 7482, "doubts": ["Some of these results are doubtful; see the notes after them."], "series": ["SiF₃ bound to a larger piece of Si or SiGe, in which what changes is the group that leaves", "SiF₃–SiH(SiH₃)₂ with each etchant"], "structures_ang": {"the separate cluster": ["F -1.877 -1.024 -1.741", "Si -0.274 -1.018 -1.811", "F 0.135 -2.561 -1.978", "F 0.072 -0.350 -3.229", "Si 0.701 0.040 0.011", "Si 0.075 -1.179 1.920", "Si -0.079 2.257 0.021", "H 2.165 -0.032 -0.237", "H 0.531 -2.586 1.795", "H -1.403 -1.144 2.047", "H 0.693 -0.558 3.118", "H 0.526 2.979 1.167", "H -1.556 2.243 0.164", "H 0.292 2.932 -1.248"], "the reactants' complex": ["F -0.720 2.535 -0.899", "Si 0.041 1.325 -1.641", "F -1.054 0.260 -2.139", "F 0.393 2.049 -3.056", "Si 2.071 0.588 -0.778", "Si 2.622 2.026 0.994", "Si 1.940 -1.650 -0.091", "O -1.855 -0.442 0.732", "O -0.571 0.224 0.557", "O -2.112 -2.386 -1.057", "O -3.741 1.162 -0.194", "O -1.257 -2.129 2.690", "H 3.065 0.760 -1.873", "H 1.544 1.981 2.015", "H 2.768 3.422 0.507", "H 3.899 1.593 1.617", "H 1.650 -1.731 1.362", "H 3.250 -2.307 -0.345", "H 0.893 -2.375 -0.848", "H -0.550 0.853 1.297", "H -1.968 -1.636 -0.405", "H -1.854 -2.007 -1.909", "H -3.634 1.172 -1.156", "H -3.004 0.565 0.139", "H -0.328 -2.356 2.535", "H -1.491 -1.497 1.945"], "held point 1": ["F 1.484 -0.586 -1.862", "Si 1.898 0.803 -1.172", "F 1.062 1.912 -1.987", "F 3.416 1.035 -1.653", "Si 1.638 0.903 1.136", "Si 1.323 -1.258 1.972", "Si -0.053 2.442 1.653", "O -0.884 -0.372 0.316", "O -2.041 -0.423 1.208", "O -1.933 0.919 -1.706", "O -1.023 -2.684 -0.861", "O -1.693 -1.400 -3.257", "H 2.962 1.447 1.565", "H 1.336 -2.282 0.902", "H 2.446 -1.580 2.900", "H 0.077 -1.347 2.775", "H 0.564 3.698 2.159", "H -0.873 2.774 0.465", "H -0.920 1.894 2.725", "H -1.639 -0.637 2.067", "H -1.334 1.646 -1.928", "H -1.511 0.463 -0.905", "H -0.147 -3.092 -0.803", "H -0.931 -1.793 -0.377", "H -1.795 -0.516 -2.836", "H -1.428 -1.966 -2.496"], "intermediate 1": ["F 1.727 1.119 -1.152", "Si 0.657 0.001 -1.732", "F 0.053 1.156 -2.839", "F 1.379 -0.826 -2.955", "Si -1.546 -0.261 -0.926", "Si -1.906 1.525 0.551", "Si -3.082 -0.092 -2.687", "O 1.116 -1.200 -0.515", "O 2.539 -1.534 -0.432", "O 0.380 -1.773 2.058", "O 1.647 0.292 3.300", "O 3.334 0.527 1.152", "H -1.796 -1.523 -0.176", "H -1.677 2.815 -0.154", "H -3.293 1.538 1.092", "H -0.965 1.458 1.702", "H -2.716 -0.989 -3.816", "H -4.454 -0.462 -2.242", "H -3.130 1.302 -3.203", "H 2.878 -0.835 0.192", "H -0.586 -1.786 2.136", "H 0.561 -1.569 1.108", "H 2.093 -0.053 4.088", "H 1.137 -0.475 2.933", "H 2.761 0.493 1.959", "H 2.887 1.152 0.558"], "saddle 1": ["F 1.360 1.504 2.488", "Si 0.858 -0.046 2.302", "F 0.300 -0.588 3.742", "F 2.368 -0.671 2.506", "Si -1.397 0.680 1.517", "Si -2.867 -1.064 1.008", "Si -1.273 2.143 -0.304", "O 0.493 -0.772 0.850", "O 1.576 -1.822 0.098", "O 0.070 -1.855 -2.149", "O 3.138 0.244 -0.901", "O 1.425 0.357 -3.057", "H -1.982 1.455 2.662", "H -4.292 -0.632 0.963", "H -2.766 -2.164 2.007", "H -2.531 -1.635 -0.326", "H -2.550 2.877 -0.531", "H -0.204 3.161 -0.107", "H -0.959 1.397 -1.552", "H 2.218 -1.132 -0.205", "H -0.843 -1.674 -1.877", "H 0.583 -1.908 -1.298", "H 3.031 1.042 -0.360", "H 2.550 0.386 -1.684", "H 0.859 -0.410 -2.787", "H 0.837 1.126 -3.005"], "the products' complex": ["F -1.792 2.314 -1.865", "Si -1.118 1.410 -0.671", "F -2.626 0.728 -0.348", "F 0.389 2.176 -1.007", "Si 1.054 -0.599 -1.426", "Si 2.081 0.686 -3.105", "Si 2.343 -0.615 0.540", "O -0.494 -0.078 -1.086", "O -1.913 -2.384 -0.161", "O -1.200 -2.103 2.524", "O -1.062 1.979 0.904", "O -1.853 0.503 3.060", "H 0.902 -1.999 -1.909", "H 1.058 1.297 -3.995", "H 2.959 -0.179 -3.943", "H 2.928 1.766 -2.536", "H 2.429 0.751 1.121", "H 1.758 -1.519 1.569", "H 3.723 -1.085 0.239", "H -1.614 1.053 2.273", "H -0.232 -2.142 2.570", "H -1.424 -1.160 2.730", "H -0.259 2.478 1.116", "H -1.554 -1.557 -0.541", "H -1.673 -2.322 0.791", "H -2.812 0.602 3.155"], "saddle 2": ["F 2.699 0.265 -1.558", "Si 1.034 0.299 -1.428", "F 1.081 1.988 -1.465", "F 0.663 0.113 -3.030", "Si -1.067 0.357 -0.319", "Si -1.467 2.428 0.701", "Si -2.720 0.092 -1.964", "O 1.037 -1.416 -0.982", "O 2.073 -2.279 -1.571", "O 0.649 -0.622 3.061", "O 1.927 0.786 1.061", "O 0.723 -2.763 1.375", "H -1.303 -0.709 0.694", "H -0.366 2.827 1.620", "H -1.604 3.497 -0.326", "H -2.726 2.418 1.499", "H -2.583 -1.214 -2.668", "H -4.102 0.152 -1.409", "H -2.609 1.166 -2.989", "H 2.867 -1.715 -1.505", "H 0.647 -1.463 2.535", "H 1.235 -0.795 3.812", "H 1.785 1.734 1.200", "H 1.461 0.349 1.814", "H -0.123 -3.233 1.318", "H 0.792 -2.261 0.525"], "intermediate 2": ["F 2.593 -0.153 -1.604", "Si 0.908 -0.066 -1.363", "F 0.872 1.483 -2.054", "F 0.616 -0.834 -2.843", "Si -1.403 0.044 -0.730", "Si -1.809 1.223 1.254", "Si -2.605 1.199 -2.380", "O 0.946 -1.565 -0.395", "O 2.200 -2.344 -0.321", "O 2.037 -0.258 2.567", "O 1.393 0.967 0.318", "O 0.198 -2.224 2.118", "H -2.092 -1.277 -0.580", "H -1.321 2.626 1.141", "H -3.261 1.301 1.587", "H -1.132 0.612 2.431", "H -2.372 0.636 -3.741", "H -4.079 1.177 -2.152", "H -2.199 2.632 -2.427", "H 2.835 -1.730 -0.743", "H 1.395 -1.013 2.551", "H 2.914 -0.670 2.549", "H 1.684 0.469 1.143", "H 2.049 1.667 0.166", "H 0.323 -1.991 1.164", "H -0.690 -1.911 2.344"], "saddle 3": ["F -1.554 -2.780 -0.027", "Si -0.201 -1.770 -0.236", "F 0.811 -3.098 -0.397", "F -0.548 -1.593 -1.870", "Si -1.488 0.191 0.541", "Si -0.294 2.078 1.250", "Si -2.795 0.874 -1.292", "O 0.115 -1.481 1.438", "O 1.257 -2.416 2.210", "O 2.905 -0.365 1.488", "O 1.124 1.278 -2.459", "O 1.364 -0.695 -0.685", "H -2.476 -0.106 1.622", "H -1.191 3.187 1.686", "H 0.605 1.766 2.397", "H 0.564 2.621 0.160", "H -1.932 1.322 -2.423", "H -3.641 -0.242 -1.802", "H -3.714 2.008 -0.980", "H 1.395 -3.092 1.521", "H 2.674 0.407 2.028", "H 2.405 -1.120 1.894", "H 0.223 1.259 -2.821", "H 1.178 2.131 -1.997", "H 1.944 -0.427 0.081", "H 1.270 0.062 -1.328"], "held point 2": ["F 0.046 2.488 0.327", "Si 1.161 1.683 -0.497", "F 2.303 2.782 -0.775", "F 1.837 0.683 0.561", "Si 0.442 0.633 -2.440", "Si -1.864 0.948 -2.761", "Si 1.129 -1.608 -2.311", "O -1.414 -0.826 3.406", "O -0.385 -0.304 2.507", "O 0.723 1.743 3.715", "O -1.484 -0.304 0.127", "O 1.124 -2.404 1.977", "H 1.219 1.308 -3.518", "H -2.068 1.420 -4.158", "H -2.594 -0.330 -2.590", "H -2.398 1.976 -1.836", "H 0.425 -2.301 -1.203", "H 0.812 -2.289 -3.592", "H 2.594 -1.673 -2.075", "H 0.912 -2.631 1.060", "H 0.305 0.941 3.266", "H -2.126 -0.170 3.326", "H -1.060 -0.313 1.044", "H -1.442 -1.223 -0.170", "H 0.544 -1.606 2.181", "H 1.261 1.376 4.430"], "intermediate 3": ["F 1.260 -2.467 0.715", "Si 0.507 -0.966 0.350", "F -0.240 0.562 -0.054", "F 0.515 -1.347 -1.254", "Si -1.364 -1.427 1.685", "Si -3.329 -1.130 0.440", "Si -1.411 0.116 3.449", "O 3.757 1.124 -1.463", "O 2.913 1.897 -0.584", "O -0.339 1.503 -2.596", "O 1.851 -0.103 0.881", "O 2.110 0.766 -3.557", "H -1.369 -2.800 2.267", "H -3.318 -1.958 -0.797", "H -4.538 -1.508 1.224", "H -3.473 0.294 0.037", "H -1.467 1.502 2.912", "H -0.192 0.003 4.297", "H -2.595 -0.081 4.331", "H 3.163 0.970 -2.252", "H -0.331 1.195 -1.664", "H 1.208 1.030 -3.239", "H 2.571 -0.664 1.207", "H 2.498 1.194 -0.016", "H -0.417 2.468 -2.541", "H 2.031 -0.175 -3.776"], "saddle 4": ["F 2.691 -0.382 -1.840", "Si 1.064 -0.097 -1.319", "F 0.552 -0.828 -2.804", "F 1.046 1.444 -2.067", "Si -1.268 0.070 -0.669", "Si -1.684 1.291 1.292", "Si -2.504 1.235 -2.287", "O 1.056 -1.748 -0.491", "O 2.340 -2.473 -0.419", "O 1.669 -0.188 2.568", "O 1.693 0.652 0.180", "O 0.446 -2.162 1.916", "H -2.024 -1.213 -0.481", "H -0.973 2.602 1.258", "H -3.128 1.603 1.507", "H -1.222 0.590 2.525", "H -2.363 0.648 -3.651", "H -3.969 1.283 -2.000", "H -2.053 2.654 -2.385", "H 2.905 -1.894 -0.975", "H 0.990 -1.229 2.338", "H 1.146 0.416 3.119", "H 1.692 0.222 1.614", "H 1.815 1.606 0.081", "H 0.589 -2.018 0.894", "H -0.505 -2.082 2.097"], "saddle 5": ["F -1.113 -2.215 1.316", "Si -0.184 -1.196 0.346", "F 0.513 -0.494 1.781", "F 1.092 -2.319 0.274", "Si 0.920 0.437 -1.041", "Si 1.647 2.313 0.160", "Si 2.839 -0.484 -2.025", "O -1.553 0.158 0.411", "O -2.583 0.117 1.450", "O -0.961 -1.930 -1.138", "O -0.874 1.267 3.255", "O -2.715 -0.329 -1.652", "H 0.112 0.977 -2.182", "H 2.312 3.342 -0.692", "H 0.522 2.999 0.856", "H 2.636 1.928 1.207", "H 2.525 -1.710 -2.813", "H 3.831 -0.879 -0.985", "H 3.545 0.448 -2.953", "H -0.962 0.949 4.166", "H -1.258 -2.841 -0.987", "H -2.029 -1.175 -1.597", "H -0.231 0.656 2.830", "H -2.116 0.586 2.187", "H -3.614 -0.659 -1.486", "H -2.301 0.056 -0.687"]}, "notes_on_the_results": {"doubts": ["Another path's highest level is nearly as low, and its barrier differs by over 10 kJ/mol. Which of the two is taken is uncertain."]}, "run_times": ["search by a learned potential (OrbMol-v2) plus a model of solvation (26 atoms): 737 s on 32 vCPUs (Intel Xeon).", "convergence of saddles, with the descents to their ends, by B3LYP-D4 in C-PCM water, in PySCF, 11 runs (26 atoms): 172 to 1,273 s each on 8 vCPUs (AMD EPYC, Intel Xeon).", "relaxation of the lowest candidates by B3LYP-D4 in C-PCM water, in PySCF, 7 runs (14 to 26 atoms): 75 to 622 s each on 8 vCPUs (AMD EPYC, Intel Xeon).", "vibrations by B3LYP-D4 in C-PCM water, in PySCF, 12 runs (26 atoms): 411 to 1,255 s each on 32 vCPUs (AMD EPYC, Intel Xeon).", "def2-TZVPD single points in PySCF, in four functionals in SMD water, and in ωB97M-V also in C-PCM and a vacuum, 22 runs (3 to 26 atoms): 18 to 1,688 s each on 4 vCPUs (AMD EPYC, Intel Xeon).", "search by a learned potential (OrbMol-v2) plus a model of solvation, 4 runs (12 to 15 atoms): 23 to 329 s each on 16 vCPUs (AMD EPYC).", "vibrations by B3LYP-D4 in C-PCM water, in PySCF, 2 runs (14 to 15 atoms): 191 to 212 s each on 16 vCPUs (AMD EPYC, Intel Xeon).", "relaxation of the lowest candidates by B3LYP-D4 in C-PCM water, in PySCF, 4 runs (3 to 12 atoms): 17 to 139 s each on 4 vCPUs (AMD EPYC).", "vibrations by B3LYP-D4 in C-PCM water, in PySCF, 4 runs (3 to 12 atoms): 7 to 170 s each on 4 vCPUs (AMD EPYC).", "search by a learned potential (OrbMol-v2) plus a model of solvation, with no result as it stopped with an error: 42 s on 16 vCPUs (Intel Xeon).", "search by a learned potential (OrbMol-v2) plus a model of solvation, 2 runs (3 to 4 atoms): 10 to 60 s each on 4 vCPUs (AMD EPYC)."]}